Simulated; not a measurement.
{"formula": "LaAu2In", "space_group": "P6_3/mmc", "property": "optical response and colour of a metal", "method": {"name": "r²SCAN", "program": "dft", "known_error": "In our tests on 21 metals, its reflectance near 633 nm missed the measured one by 4 percentage points in the median, but by 19 to 28 in copper, TiN and AuAl₂, and in an earlier test by 38 in VN."}, "notes": ["The spectrum is that of independent particles, without local fields or spin–orbit coupling. The free electrons' damping isn't calculated, but taken as 0.1 eV. The transitions between bands are smeared by 0.1 eV, and their lifetimes, which would smooth peaks and dips, are left out.", "A reflectance is a flat surface's at normal incidence, and the colour is that of its mirror reflection in daylight. They and ε are means over polarisations. The film is free-standing and has that mean ε, and the sunlight is AM1.5G. The sphere is far smaller than the wavelength, and a value for a range is a mean over photon energy.", "r²SCAN puts the filled d bands of Au too high, so any transitions from them begin too low, in a true metal by some tenths of an eV. r²SCAN misplaces the f levels of La, so the transitions from or to them are unreliable.", "The lowest plasmon is taken as the first energy at which ε₁ rises through zero with an ε₂ under 2, or under 5 if that zero is sharp. The strongest peak of energy loss can lie far higher. Over 8 eV ε₁ often grazes zero, so the plasmon can be many eV wide, and another zero could have counted. Its energy hasn't been tested against measurement."], "structure": {"cell": {"a": 4.853, "c": 9.353}, "sites": [["La", "2c", "1/3", "2/3", 0.25], ["Au", "4f", "1/3", "2/3", 0.5904], ["In", "2a", 0, 0, 0]], "relaxed_in": "r²SCAN", "starting_structure": "a calculated one from the Open Quantum Materials Database"}, "values": {"unscreened_plasma_energy_of_free_electrons_eV": 4.8, "least_unscreened_plasma_energy_over_polarisations_eV": 4.3, "polarisation_of_plasmon_and_onset": "across c", "lowest_plasmon_eV": 11.59, "interband_onset_eV": null, "reflectance_percent": {"450 nm": 40, "550 nm": 49, "633 nm": 54, "650 nm": 53}, "permittivity_at_633_nm": {"ε1": -4.3, "ε2": 12}, "interband_ε2": {"0.5 eV": 78, "0.75 eV": 51, "1 eV": 27, "1.25 eV": 15, "1.5 eV": 12, "2 eV": 12, "3 eV": 10, "5 eV": 7.1}, "plasmonic_quality_−ε1/ε2_at_633_nm": 0.35, "colour_CIELAB": {"L*": 75, "a*": 2, "b*": 9, "C*": 10}, "sunlight_absorbed_by_an_opaque_piece_percent": 38, "daylight_through_a_10_nm_film_percent": 40, "width_of_hyperbolic_range_eV": 0.0, "absorption_of_a_small_sphere_in_water_um2_per_um3": {"400 to 700 nm": 24, "700 to 1350 nm": 6.9}, "mean_interband_ε2_from_800_to_2500_nm": 33}, "ground_state": {"method": "r²SCAN", "program": "dft", "energy_above_hull_meV_per_atom": 12, "magnetic_order": "none"}, "notes_on_the_results": {"notes": ["The free electrons' plasma energy is 4.80 eV (5.0 across c and 4.3 along c). The plasmon is given for light polarised across c, where the crystal conducts best. That polarisation's ε₁ first rises through zero at 3.27 eV, but with an ε₂ of 8.1 that is too damped to count as a plasmon. The lowest zero that is sharp, or has little loss, is the plasmon at 11.59 eV.", "For light polarised across c, the ε₂ of the transitions between bands is already over 1 at 0.3 eV, the lowest energy that is looked at, so no onset is given. A clear window, in which it stays under 1 just above the plasmon, is looked for only where the plasmon lies under 5 eV.", "At 633 nm, depending on the polarisation, it reflects 57% across c and 47% along c, a contrast of 10 points.", "The absorption of a small sphere of it in water has no strong, clear peak between 0.5 and 5 eV, but rises to 64 μm² per μm³ by 5 eV. The sphere's plasmon needs ε₁ near −3.5 and a small ε₂.", "From 2.12 eV to 3.22 eV, ε₁ is negative for one polarisation and positive for another, and that is the widest of several such stretches. But to count as hyperbolic it has to be larger in size than ε₂ in both, and no such range is 0.05 eV wide. Within that stretch it comes nearest at 2.47 eV, where ε is −1.9 + 8.3i across c and 2.2 + 9.5i along c."]}, "run_times": {"this_property": ["r²SCAN single point with independent-particle optics (8 atoms, 405 k-points, 141 bands, k·p interpolation between the k-points): 2.5 min on 4 vCPUs (Intel Xeon)."]}}